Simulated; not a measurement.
{"film": "amorphous In–Zn oxide (In:Zn = 1:3)", "defect": "an oxygen vacancy", "series": "Oxygen vacancies in amorphous In–Zn oxide (In:Zn = 1:3), from site to site", "method": "Plane-wave PAW DFT in our DFT code, at the one k-point (¼, ¼, ¼) and at the film's own fixed lattice. r²SCAN found the structures, with the middle of a smooth cutoff at 330 eV in the searches and then at 540 eV. HSE06, DD-PBE0 and HISS are single points at those structures, at 510 eV. DD-PBE0 has 1/ε∞ = 0.252 of exact exchange, by the film's calculated ε∞, and HISS is a double range-separated hybrid. An even number of electrons was relaxed without spin, and then tested for a lower magnetic state in r²SCAN, but in the hybrids only at saddles with a narrow gap. \"HSE06, relaxed\" is no single point, but has each structure converged again in HSE06. At each charge DFT relaxed starting structures about the site, and for a full shell that stayed there a learned potential proposed more. The lowest form at the site was taken, which needn't be the lowest in the cell. Where hops were searched, it then settled, step by step, into any lower minimum that it reaches with its electrons kept, either over less than 0.2 eV or, if that minimum is no hop away, by a way no higher than its lowest hop. Values are for the settled form unless they say otherwise. A vacancy lies at that O site of the perfect film which is left over when all O are matched to those by the least movement, so it can move while trapped electrons stay on some of the same metals. An ionised one often settles at another site, and its main level then includes that move. Annealing, which wasn't done, would let an ionised one find lower sites and the glass close up further about it, and so raise its levels. A formation energy has the Fermi level at the conduction edge, counts O from ½O₂ and H from ½H₂ at rest, and has Kumagai and Oba's correction for a charge's images. A level (q/q′) is the Fermi level at which those charges tie. Levels are counted from the same method's conduction edge in the perfect cell, with its atoms at rest, so a negative one is in the gap and a positive one in the band. That edge is at Γ, from a 2×2×2 mesh. Electrons that spread over more than a quarter of the atoms are the band's, and give no value. Atoms' shares and charges, lengths and harmonic wavenumbers are r²SCAN's. A free energy adds the ideal gas and three modes for each atom that comes or goes, and no other change in the film's vibrations or edges. To see whether the glass itself had relaxed, each full shell's form was undone, with any missing O put back in the best of up to 25 holes. A form one hop away wasn't, and may include such a gain. It's the end of one of the lowest few hops, and others may end lower. In, Ga and Zn count as bonded to O within 2.65, 2.35 and 2.5 Å, and to H within 2.45, 2.2 and 2.25. A bond to O is broken or made if it passes that by 0.15 Å on both sides. Coordinates are in Å from the O, the vacant site, the H or the middle of two H.", "film's_making": "The film is modelled by 7 cubic, periodic and stoichiometric cells of 153 atoms, with no surface and no hydrogen of their own. A learned potential cooled each from a melt, at 30 K/ps from 1,900 to 700 K, at no pressure. Most compositions were cooled more slowly, but those like this one then tend to crystallise. 3 more of this film's cells were dropped for beginning to crystallise. r²SCAN relaxed the cells to zero pressure, though a cube keeps a shear stress of about 1 GPa, and aged them: it put a vacancy (neutral, and +2) or a proton at each O, or a hydride beside each metal atom, relaxed, undid that and relaxed again, and kept any form that was over 0.04 eV lower with no O–O or metal–metal bond. A wider search can still find lower ones. A sputtered or ALD film isn't made so, and its structure may differ.", "known_errors": "At 34 sites r²SCAN's search was repeated with twice the effort and another seed. Of their 60 forms, 49 kept their energy within 0.05 eV. Seven came out lower, by up to 0.4 eV (about 30% of r²SCAN's gap), and four higher, by up to 0.75. Forms in five compositions were relaxed again in cells eight times as large, in r²SCAN at the lower cutoff and with no new search. Some bare vacancies then gave their electrons to the band, and fell by 0.4 to 1.5 eV (30% of r²SCAN's gap or more), so the small cell can hold forms that a film wouldn't. They were all three neutral ones whose filled level lay within 0.3 eV of the conduction edge, three of 13 from there to 0.7, and seven of nine at +1 within 0.6, but none of 13 deeper forms. With electrons kept at the defect, 39 levels moved by 0.05 eV (root mean square; 4% of that gap), and 81 formation energies by 0.06, but 20 others, in which more than five atoms move over 0.5 Å, by 0.18 (15%). At the same structures, 16 r²SCAN levels differed in VASP by 0.04 eV, and 40 formation energies by 0.07 (root mean squares; 3 and 5% of the gap). From each method's conduction edge, 29 levels lay on average 0.57 eV higher in r²SCAN than in the RPA with G₀W₀'s edge, and 0.40 higher in HSE06 (19 and 14% of G₀W₀'s gap). DD-PBE0's and HISS's differed from the RPA's by 2 and 5% of it (root mean squares), though their gaps are 17% wider. Where the ionised vacancy barely stays at its site, how far it settles depends on the search. ", "lab_check": "We found no measured thermodynamic level or formation energy of this defect in an amorphous film, so those and their trends with composition are unchecked. In crystalline ZnO, each method makes the vacancy deep, with no stable +1 charge, as is observed. Its filled level's depth there was 32% (1.0 eV) less than its absorption peak's energy in HSE06, which misses our bar of 0.8 eV, and 9 to 11% less in DD-PBE0 and HISS. With no bar set, 53 neutral vacancies' filled levels in amorphous InGaZnO₄ were compared with the mean optical depths of states in two sorts of transistor, which were put down to vacancies only by comparison with DFT. On average HSE06's were 17 and 31% too shallow, DD-PBE0's 36 and 13% too deep, and HISS's within 15%. HSE06's gap of amorphous InGaZnO₄ is 21% under measured ones, and DD-PBE0's and HISS's are 8 to 9% over.", "cell": {"atoms": "In18 Zn54 O81", "side_Å": 12.27, "film's_density_g/cm³": 6.03}, "site": "cell 2, site 122 (In2Zn2), an O that was chosen at random, apart from its cell's others", "that_O_in_the_perfect_film": {"its_metals_(and_how_many_O_each_has)": "Zn at 1.94 Å (3 O), Zn at 2.01 Å (4 O), In at 2.09 Å (5 O), In at 2.40 Å (6 O)", "Bader_charge_e": -1.27, "electron's_potential_energy_over_the_mean_at_O_eV": -0.35, "atoms_within_3.5_Å_xyz": "O 0.00 0.00 0.00; Zn 1.71 -0.23 -0.88; Zn -1.64 -0.77 -0.87; In 0.39 -0.95 1.82; In -0.01 2.33 0.58; O 0.66 2.23 -1.56; O -1.72 -0.98 2.19; O 2.03 1.92 0.96; O -2.07 1.97 0.89; O 1.63 -2.09 -1.45; O -1.16 -0.47 -2.76; O 2.52 -1.28 1.56; Zn -0.05 1.16 -3.08; O 0.06 -3.01 1.44; Zn 0.06 -1.93 -2.74; Zn -3.07 0.25 1.49; O -3.40 -0.10 -0.38"}, "cell's_gap_eV": {"r²SCAN": 0.87, "HSE06": 1.97, "DD-PBE0": 2.68, "HISS": 2.86, "HSE06, relaxed": 2.02}, "calculated_static_permittivity_in_the_correction": 13.3, "charges": [{"charge": "+2", "starting_structures": "28, of which 2 went to another place or bonding", "film's_change": {"furthest_move": "Zn by 1.29 Å", "move_over_0.5_Å": "8 Zn, 6 O and 3 In", "bonds_broken": "3 In–O and 5 Zn–O", "bonds_made": "2 In–O and 8 Zn–O"}, "atoms_within_3.5_Å_xyz": "In 0.50 -0.91 1.28; O 0.84 -1.42 -0.78; O -1.65 -0.79 1.69; Zn 2.08 -0.39 -1.84; In 0.06 2.72 0.69; O -0.14 2.34 -1.58; O 1.97 1.90 0.86; O -1.96 2.04 0.62; O -1.30 -0.37 -2.80; Zn -0.12 -1.83 -2.59; Zn -3.05 0.38 0.91; O 1.01 0.11 3.05; Zn -2.60 -1.13 -1.64; O 2.67 -1.30 1.56; O 0.06 -2.99 1.52; Zn -0.25 1.26 -3.23; Zn -2.14 2.39 -1.36", "formation_energy_eV": {"r²SCAN": 2.38, "HSE06": 2.48, "DD-PBE0": 3.12, "HISS": 3.35, "HSE06, relaxed": 2.52}, "of_which_the_images'_correction_in_r²SCAN_eV": 0.42}, {"charge": "+1", "starting_structures": "7, of which 3 gave electrons to the conduction band", "trapped_electrons": {"of_the_highest_filled_level": "In with 4 O has 28% (and gains 0.45 e), Zn with 4 O has 5% (and gains 0.06 e)", "closest_of_those_metals": "In–Zn at 3.36 Å, against 3.09 in the perfect film"}, "film's_change": {"furthest_move": "Zn by 1.16 Å", "move_over_0.5_Å": "2 Zn and 1 In", "bonds_broken": "1 In–O and 1 Zn–O", "bonds_made": "5 Zn–O"}, "trapped_electrons'_Kohn–Sham_level_eV": {"r²SCAN": -0.44, "HSE06": -0.97, "DD-PBE0": -1.64, "HISS": -1.53, "HSE06, relaxed": -0.96}, "formation_energy_eV": {"r²SCAN": 3.61, "HSE06": 3.62, "DD-PBE0": 3.96, "HISS": 4.44, "HSE06, relaxed": 3.65}, "of_which_the_images'_correction_in_r²SCAN_eV": 0.12}, {"charge": "0", "starting_structures": "35, of which 9 gave electrons to the conduction band", "trapped_electrons": {"of_the_highest_filled_level": "In with 4 O has 24% (and gains 0.77 e), Zn with 3 O has 12% (and gains 0.26 e)", "closest_of_those_metals": "In–Zn at 2.82 Å, against 3.09 in the perfect film"}, "film's_change": {"furthest_move": "Zn by 1.29 Å", "move_over_0.5_Å": "5 Zn, 3 O and 2 In", "bonds_broken": "2 In–O and 4 Zn–O", "bonds_made": "1 In–O and 6 Zn–O"}, "atoms_within_3.5_Å_xyz": "In 0.37 -0.71 1.14; Zn 1.68 -0.17 -1.29; O -1.77 -0.86 1.78; In 0.08 2.59 0.72; O -0.14 2.27 -1.57; O -1.97 1.99 0.66; O 2.06 1.99 0.92; O -1.24 -0.53 -2.79; O 1.72 -2.10 -1.57; O 0.95 0.10 3.07; O 0.17 -2.91 1.41; Zn -3.09 0.32 0.95; Zn -2.55 -1.25 -1.61; Zn 0.07 -1.90 -2.71; Zn -0.26 1.16 -3.20; Zn -2.16 2.31 -1.31; O 2.77 -1.26 1.65", "trapped_electrons'_Kohn–Sham_level_eV": {"r²SCAN": -0.47, "HSE06": -1.05, "DD-PBE0": -1.71, "HISS": -1.55, "HSE06, relaxed": -1.15}, "formation_energy_eV": {"r²SCAN": 3.41, "HSE06": 3.14, "DD-PBE0": 3.16, "HISS": 3.47, "HSE06, relaxed": 3.14}}], "level_(+2/0)_from_the_conduction_edge_eV": {"r²SCAN": 0.52, "HSE06": 0.33, "DD-PBE0": 0.02, "HISS": 0.06, "HSE06, relaxed": 0.31}, "stable_charge_at_the_conduction_edge,_before_any_hop": {"r²SCAN": "+2", "HSE06": "+2", "DD-PBE0": "+2", "HISS": "+2", "HSE06, relaxed": "+2"}, "those_methods_agree_on_it": true, "levels_with_every_charge_at_the_chosen_site_eV": {"(+2/+1)": {"r²SCAN": 1.23, "HSE06": 1.14, "DD-PBE0": 0.84, "HISS": 1.08, "HSE06, relaxed": 1.13}, "(+1/0)": {"r²SCAN": -0.2, "HSE06": -0.48, "DD-PBE0": -0.8, "HISS": -0.96, "HSE06, relaxed": -0.51}}, "correlation_energy_U_there,_the_second_electron's_level_less_the_first's_eV": {"r²SCAN": -1.43, "HSE06": -1.62, "DD-PBE0": -1.64, "HISS": -2.05, "HSE06, relaxed": -1.65}, "notes": ["At charge +2, the film doesn't go back once the defect is undone, but in r²SCAN stays 0.17 eV over where it began.", "At charge +1, in r²SCAN, the highest filled level lies over the conduction edge or within 0.6 eV of it, so in a larger cell the band may take its electrons.", "At charge 0, the film doesn't go back once the defect is undone, but in r²SCAN stays 0.17 eV over where it began."], "note_on_the_runs": "A run of rough relaxations has up to four, with the time of all and the steps of the longest.", "run_times": ["rough r²SCAN relaxations of a search, in our DFT code, 41 runs (152 to 153 atoms): 42 to 687 s each on 8 vCPUs (AMD EPYC, Intel Xeon).", "relaxations with a learned potential, and not DFT, 2 runs (152 atoms): 7 s each on one shared H100.", "r²SCAN relaxation and single point, in our DFT code, 5 runs (152 to 153 atoms): 155 to 837 s each on 8 vCPUs (AMD EPYC, Intel Xeon).", "single points in HSE06, DD-PBE0, HISS, with the search for lower states, in our DFT code, 3 runs (152 to 153 atoms): 32 to 46 s each on one H200.", "HSE06 relaxation and single point, in our DFT code, 3 runs (152 to 153 atoms): 17 to 19 s each on one H200.", "rough r²SCAN relaxations of a search, in our DFT code, 4 runs (152 atoms): 117 to 151 s each on 4 vCPUs (AMD EPYC).", "single points in HSE06, DD-PBE0, HISS, with the search for lower states, in our DFT code (152 atoms): 6,759 s on 16 vCPUs (Intel Xeon).", "HSE06 relaxation and single point, in our DFT code (152 atoms): 1,505 s on 16 vCPUs (Intel Xeon).", "the molecule O₂ in each method, in our DFT code (2 atoms): 72 s on one H200.", "r²SCAN force constants by finite differences, in our DFT code (153 atoms): 217 s on 8 vCPUs (AMD EPYC).", "r²SCAN relaxation and single point, in our DFT code (153 atoms): 11 s on one H200.", "single points in r²SCAN, HSE06, DD-PBE0, HISS, with the search for lower states, in our DFT code (153 atoms): 89 s on one H200.", "single points in HSE06, with the search for lower states, in our DFT code (153 atoms): 28 s on one H200."]}